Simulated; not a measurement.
{"formula": "MnInWO6", "space_group": "P4_2nm", "property": "effective masses", "method": {"name": "r²SCAN+U without spin–orbit coupling or phonons, as the bare bands' conductivity masses, averaged over each edge's carriers at 300 K", "program": "The DFT code and BoltzTraP2 26.3.1"}, "notes": ["A carrier's mass is the harmonic mean over directions.", "The distance to the next band is the least at one k-point, among the states within 0.1 eV of the edge.", "A density-of-states mass is that of one band with both spins which would hold as many carriers.", "The moments are held in their order, which a real crystal may have lost at 300 K. Another order, even of nearly the same energy, can halve or double a heavy mass.", "These masses can depend strongly on the U, and with the same U two codes differed by a quarter in one of our tests. Real carriers in such a crystal may hop as small polarons, which are left out.", "Coordinates of k are in the reciprocal axes of the conventional cell.", "The remaining notes are on the crystal's structure and ground state.", "In our tests on oxides, the gap in r²SCAN with a U missed measured ones by 0.5 eV on average, and was about as often too wide as too narrow.", "r²SCAN+U can choose the wrong magnetic order, or give one to a crystal that really has none."], "caution": "Some of these results are doubtful; see the notes after them.", "values": {"electron_mass_mₑ": 4.5, "electron_masses_by_direction_mₑ": {"in the ab plane": 4.2, "along c": 5.0}, "electron_density_of_states_mass_mₑ": 5.4, "effective_density_of_conduction_states_at_300_K_per_cm3": 3.1e+20, "conduction_bottom_at": "near k = (0.5, 0.17, 0.5)", "distance_to_the_next_conduction_band_of_its_spin_eV": 0.0, "distance_to_the_conduction_bottom_of_the_other_spin_eV": 0.85, "hole_mass_mₑ": 1.6, "hole_masses_by_direction_mₑ": {"in the ab plane": 1.6, "along c": 1.8}, "hole_density_of_states_mass_mₑ": 2.6, "effective_density_of_valence_states_at_300_K_per_cm3": 1e+20, "valence_top_at": "R", "distance_to_the_next_valence_band_of_its_spin_eV": 0.0, "distance_to_the_valence_top_of_the_other_spin_eV": 1.01}, "structure": {"cell": {"a": 4.771, "c": 9.17}, "sites": [["Mn", "2a", 0, 0, 0], ["In", "2a", 0, 0, 0.3316], ["W", "2a", 0, 0, 0.6652], ["O", "4c", 0.1807, 0.1807, 0.8342], ["O", "4c", 0.1936, 0.1936, 0.5222], ["O", "4c", 0.209, 0.209, 0.1587]], "relaxed_in": "r²SCAN+U (U = 1.7 eV on Mn and 3 eV on W)", "starting_structure": "a calculated one from the Alexandria database"}, "ground_state": {"method": "r²SCAN+U", "program": "dft", "energy_above_hull_meV_per_atom": 59, "magnetic_order": "ferromagnetic"}, "notes_on_the_results": {"notes": ["Two bands of one spin meet at the valence top, to within 5 meV.", "The gap of these bands, 0.92 eV, is well under HSE06's, 2.34, but HSE06 can overstate the gaps of such compounds, so either may be the nearer."], "on_the_method": {"known_error": "We have no test on magnets or on bands as narrow as its electrons', whose masses depend strongly on the functional and the U, and whose real carriers often hop as small polarons."}}, "run_times": {"this_property": ["r²SCAN+U single point with band energies, 6 runs (18 atoms, 200 k-points, spin-polarised): from 14 s (bands at 24 k-points) to 83 s (bands at 320 k-points) on 16 vCPUs (AMD EPYC), summing to 5.1 min.", "r²SCAN+U single point with band energies (18 atoms, 200 k-points, bands at 1 k-point, spin-polarised): 42 s on 4 vCPUs (Intel Xeon).", "BoltzTraP2, band interpolation and Boltzmann transport (18 atoms, 4 bands, 464 irreducible k-points): 21 s on 4 vCPUs (AMD EPYC).", "Together these used 86 vCPU-minutes."]}}